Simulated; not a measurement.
{"formula": "C9H10N4O3", "space_group": "P-1", "property": "Bader charges", "method": {"name": "r²SCAN+rVV10, with Bader's analysis of the density", "program": "our DFT code", "known_error": "In our tests on over 100 crystals, our DFT code's and VASP's mean charges of an element differed by 0.01 e in the median, and by about 0.3 e at most, in perchlorates, where our DFT code's match a calculation with all the electrons."}, "notes": ["Sites are numbered by element in the order of the structure's list, and are given only where an element's atoms differ by 0.05 e or more.", "A Bader charge is not an oxidation state: in a salt it's usually smaller, and in an alloy it also counts how the atoms share the space.", "Our own script averages the atoms' charges, and gives any maximum of the density on a bond between two like atoms of a non-metal or metalloid to those atoms.", "The remaining notes are on the crystal's structure and ground state.", "In a crystal of molecules, the gap in r²SCAN+rVV10 was typically 35 to 45% narrower than by G₀W₀ in our tests."], "values": {"mean_charges_e": {"C": 0.84, "H": 0.13, "O": -1.19, "N": -1.32}, "charges_of_unlike_sites_e": {"C1": 0.97, "C2": 1.55, "C3": 0.06, "C4": 0.05, "C5": 0.42, "C6": 1.18, "C7": 1.17, "C8": 0.44, "C9": 1.67, "H1": 0.11, "H2": 0.08, "H3": 0.16, "H4": 0.06, "H5": 0.53, "H6": 0.06, "H7": 0.05, "H8": 0.06, "H9": 0.15, "H10": 0.06, "O1": -1.23, "O2": -1.16, "O3": -1.17, "N1": -1.3, "N2": -1.35, "N3": -1.29, "N4": -1.33}, "mean_basin_volumes_Å3": {"C": 7.7, "H": 5.9, "O": 15.2, "N": 16.1}}, "structure": {"cell": {"a": 4.146, "b": 11.325, "c": 11.778, "alpha": 116.55, "beta": 91.97, "gamma": 95.44}, "sites": [["C", "2i", 0.0038, 0.1602, 0.0636], ["C", "2i", 0.1027, 0.3183, 0.9772], ["C", "2i", 0.1953, 0.1928, 0.9788], ["C", "2i", 0.1957, 0.8005, 0.3951], ["C", "2i", 0.2497, 0.4655, 0.3563], ["C", "2i", 0.2796, 0.6721, 0.3499], ["C", "2i", 0.3154, 0.8706, 0.3313], ["C", "2i", 0.401, 0.0697, 0.3115], ["C", "2i", 0.4423, 0.3037, 0.8007], ["H", "2i", 0.0481, 0.8439, 0.4739], ["H", "2i", 0.1303, 0.4096, 0.2604], ["H", "2i", 0.1731, 0.1089, 0.8837], ["H", "2i", 0.1515, 0.4266, 0.419], ["H", "2i", 0.1886, 0.4544, 0.9129], ["H", "2i", 0.3215, 0.0255, 0.2106], ["H", "2i", 0.3266, 0.1686, 0.3604], ["H", "2i", 0.3359, 0.9256, 0.6772], ["H", "2i", 0.453, 0.2102, 1.0124], ["H", "2i", 0.5114, 0.4621, 0.3539], ["O", "2i", 0.0926, 0.6179, 0.9503], ["O", "2i", 0.1773, 0.601, 0.4095], ["O", "2i", 0.2467, -0.0049, 0.371], ["N", "2i", 0.1526, 0.866, 0.8698], ["N", "2i", 0.2446, 0.3623, 0.899], ["N", "2i", 0.4588, 0.6181, 0.2516], ["N", "2i", 0.4947, 0.8197, 0.2323]], "relaxed_in": "r²SCAN+rVV10", "starting_structure": "a measured one from the Crystallography Open Database"}, "ground_state": {"method": "r²SCAN+rVV10", "program": "our DFT code", "energy_above_hull_meV_per_atom": 249, "magnetic_order": "none"}, "notes_on_the_results": {"notes": ["The basins leave out 3% of the cell, where the density is under 0.001 electrons per bohr³."]}, "run_times": {"this_property": ["Our DFT code, r²SCAN+rVV10 single point with Bader charges (52 atoms, 84 k-points): 20 s on 16 vCPUs (AMD EPYC)."]}}